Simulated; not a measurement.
{"formula": "AgSbO3", "space_group": "Fd-3m", "property": "core-level shift in X-ray photoemission", "of": {"line": "Sb 3d", "reference": "antimony, in space group 166"}, "method": {"name": "r²SCAN without spin–orbit coupling, with a core electron taken out of one atom in a supercell of 80 atoms, and the valence electrons relaxed (ΔSCF). Our own script subtracts the reference crystal's result", "program": "VASP 6.6.1, with our DFT code and pydefect 0.10.1 for a charged supercell's images", "known_error": "In our tests on 16 lines of oxides with a gap, 11 shifts were 0.4 to 1.5 eV above the measured ones, by 1.1 on average, and the others, which were Ti's and those of the narrow-gap Bi₂O₂Se, were up to 0.8 below them."}, "notes": ["The hole leaves the supercell charged. The screening part includes a correction of +0.47 eV for its periodic images, with the electrons' permittivity of 4.2 that our DFT code gives in r²SCAN.", "Counted from the valence band's top, as the known error's measurements of such crystals are too, a shift tells as much of that top as of the atom's charge. Counted from the Fermi level, as most spectra are, the line would lie higher by up to that top's real distance from the conduction band. The top is r²SCAN's, whose error differs between kinds of state, so a small shift between two crystals with unlike tops may be the functional's.", "A positive shift is a higher binding energy than the reference's. The initial-state part is from the level's depth in the ground state, and the screening part is positive where the hole is screened less well than in the reference. Satellites, vibrations and surfaces are left out.", "The level's depth is from the crystal's own cell, and the screening part from two runs of the supercell with the same settings, with the hole and without. There the hole's atom is a species of its own, and the others may have softer PAW files.", "The reference was calculated at its measured structure.", "The remaining notes are on the crystal's structure and ground state.", "r²SCAN puts Cu's and Ag's filled d levels too high, so such a compound's gap is typically 0.8 to 1.5 eV too narrow, and can close.", "With spin–orbit coupling a gap in r²SCAN is usually too narrow, so it needn't be nearer the real one than the gap without."], "values": {"binding_energy_from_the_valence_band_top_eV": 528.88, "binding_energy_shift_eV": 0.68, "initial_state_part_eV": -1.0, "screening_part_eV": 1.68, "counted_from": "the valence band's top", "reference_counted_from": "the Fermi level"}, "structure": {"origin_choice": 2, "cell": {"a": 10.285}, "sites": [["Ag", "16c", 0, 0, 0], ["Sb", "16d", 0.5, 0.5, 0.5], ["O", "48f", 0.4257, 0.125, 0.125]], "relaxed_in": "r²SCAN", "starting_structure": "a measured one from the Crystallography Open Database"}, "ground_state": {"method": "r²SCAN", "program": "our DFT code", "energy_above_hull_meV_per_atom": 0, "magnetic_order": "none"}, "run_times": {"this_property": ["Our DFT code, r²SCAN DFPT permittivity and Born charges with their ground state (20 atoms, 5×5×5 k-mesh, 6×6×6 k-mesh for the field's response in a reduced basis): 2.2 min on 16 vCPUs (AMD EPYC).", "pydefect, image-charge correction: 2 s on 4 vCPUs (AMD EPYC).", "Its runs, timed or not, include those on its reference."]}}